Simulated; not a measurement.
{"formula": "LaN", "space_group": "Fm-3m", "property": "the formation energy and the cohesive energy", "method": {"name": "the RPA on formation and cohesion, starting from the crystal as relaxed in r²SCAN", "program": "VASP 6.6.1", "as_run": ["VASP calculated the energy by the RPA, with exact exchange, on r²SCAN's orbitals, for the structure that r²SCAN relaxed, and moved no atom."], "by_quantity": ["formation energy: RPA"], "in_general": "Exact exchange plus correlation in the random-phase approximation (RPA), on r²SCAN's orbitals, for the relaxed crystal, its elements and most free atoms, without vibrations. It takes metals and magnets. In our tests it missed 41 measured formation enthalpies by 0.05 eV per atom on average, and r²SCAN by 0.07. Twelve light insulators' cohesive energies were 0.1 to 0.4 eV per atom below the measurements in Goldzak et al. (2022). VASP gives the exchange and correlation energies. In a second check, our DFT code repeats them for the crystal and most elements, but no free atom. Our own scripts combine and extrapolate runs with several cutoffs, k-meshes, boxes and frozen cores.", "caveats": ["The error is judged from the changes with the k-mesh and from tests against a second program. It leaves out the RPA's own error.", "The RPA's orbitals, r²SCAN's and not PBEsol's, were chosen here partly because they matched measured energies and volumes slightly better, in tests that may have included this crystal."]}, "notes": ["VASP calculated the energy by the RPA, with exact exchange, on r²SCAN's orbitals, for the structure that r²SCAN relaxed, and moved no atom.", "The error is judged from the changes with the k-mesh and from tests against a second program. It leaves out the RPA's own error. Between two forms of one formula the elements cancel, which usually leaves an error of 0.01 to 0.025 eV per atom. The calculations went as far as 216 k-points for LaN."], "caution": "Some of these results are doubtful; see the notes after them.", "values": {"formation_energy_by_the_RPA_in_eV_per_atom": -1.37, "cohesive_energy_by_the_RPA_in_eV_per_atom": null}, "structure": {"cell": {"a": 5.305}, "sites": [["La", "4a", 0, 0, 0], ["N", "4b", 0.5, 0.5, 0.5]], "relaxed_in": "r²SCAN", "starting_structure": "a measured one from the Crystallography Open Database"}, "notes_on_the_results": {"notes": ["Formation energy by the RPA: −1.37 ± 0.03 eV per atom, from double hcp La (space group P6_3/mmc) and N₂ molecules, whose energies were found beforehand. Solid La is as r²SCAN+rVV10 relaxed it.", "r²SCAN itself gives a formation energy of −1.519 eV per atom. In our tests on six d metals' nitrides with a sound measurement, this formula among them, the RPA came within 0.03 eV per atom for TiN and Mo₂N and bound the others 0.05 to 0.20 too weakly, and r²SCAN missed by 0.01 to 0.19, on either side. In a wider test, of 13, the RPA on r²SCAN's orbitals missed by up to 0.39, and r²SCAN by up to 0.26.", "There is no cohesive energy by the RPA, since this set-up has no energy for a free atom of La. r²SCAN itself gives a cohesive energy of 5.88 eV per atom."], "on_the_method": {"caveats": ["r²SCAN itself gives a formation energy of −1.519 eV per atom. In our tests on six d metals' nitrides with a sound measurement, this formula among them, the RPA came within 0.03 eV per atom for TiN and Mo₂N and bound the others 0.05 to 0.20 too weakly, and r²SCAN missed by 0.01 to 0.19, on either side. In a wider test, of 13, the RPA on r²SCAN's orbitals missed by up to 0.39, and r²SCAN by up to 0.26."], "uncertainty_of_the_calculation": {"formation energy": "0.03 eV per atom"}}}, "run_times": {"this_calculation": ["Choice of k-meshes: 1 s on 4 vCPUs (Intel Xeon).", "VASP, r²SCAN ground state (2 atoms, 18×18×18 k-mesh): 31 s on 16 vCPUs (AMD EPYC).", "VASP, RPA@r²SCAN total energy with its ground state (2 atoms, 32 k-points, 540 eV cutoff, all bands, 360 eV response cutoff): 2.6 min on 16 vCPUs (Intel Xeon).", "VASP, RPA@r²SCAN total energy at reduced cutoffs with its ground state, 3 runs (2 atoms, 400 eV cutoff, bands to 199 eV, 135 eV response cutoff): from 34 s (32 k-points) to 1.9 min (6×6×6 k-mesh) on 16 vCPUs, summing to 3.3 min.", "Together these used 1.7 vCPU-hours."]}}